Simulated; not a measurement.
{"formula": "CsRbAu2ZrTe4", "space_group": "P2", "property": "spin–orbit splittings at the band edges", "method": {"name": "r²SCAN with spin–orbit coupling", "program": "dft", "known_error": "In our tests on 11 semiconductors with no atom heavier than tellurium, r²SCAN's split-off energies were typically 5% under the measured ones (in Carrier and Wei, arXiv:cond-mat/0403409), while its gaps are usually too narrow, and its spin splittings have had only one test against measurement (Sakano et al., arXiv:1205.3005)."}, "notes": ["The bands, and so the gap, were made self-consistent with spin–orbit coupling, with no atom moved.", "Coordinates of k are in the reciprocal axes of the conventional cell.", "The remaining notes are on the crystal's structure and ground state.", "The gap in r²SCAN+rVV10 is typically 20 to 30% too narrow, by our tests."], "structure": {"cell": {"a": 6.398, "b": 6.394, "c": 8.132, "beta": 112.7}, "sites": [["Cs", "1a", 0, 0, 0], ["Rb", "1c", 0.5, 0.4917, 0], ["Au", "1b", 0, 0.7465, 0.5], ["Au", "1d", 0.5, 0.2453, 0.5], ["Zr", "1d", 0.5, 0.7432, 0.5], ["Te", "2e", 0.1444, 0.4953, 0.2856], ["Te", "2e", 0.3579, 0.9924, 0.7152]], "relaxed_in": "r²SCAN+rVV10", "starting_structure": "a calculated one from the Open Quantum Materials Database"}, "values": {"r²SCAN_gap_without_the_coupling_eV": 1.48, "r²SCAN_gap_with_the_coupling_eV": 1.48, "valence_top_at": "near k = (0, 0.5, 0.02)", "conduction_bottom_at": "near k = (0.02, 0, −0.5)", "valence_spin_splitting_meV": 10, "valence_spin_splitting_coefficient_α_eV_Å": 0.29, "conduction_spin_splitting_meV": 20, "conduction_spin_splitting_coefficient_α_eV_Å": 0.48}, "ground_state": {"method": "r²SCAN+rVV10", "program": "dft", "energy_above_hull_meV_per_atom": 4, "magnetic_order": "none"}, "notes_on_the_results": {"notes": ["Without the coupling, neither edge is a threefold level that lies clear of the other bands, so no split-off energy is given.", "Spins at the valence edge: the band's two branches lie 10 meV apart. The edge lies 0.017 Å⁻¹ from the zone-boundary point k = (0, 0.5, 0), where time reversal makes them meet, and 2.2 meV higher than the band there. Near that point they part by 2αk, with a linear coefficient α of 0.29 eV Å roughly along [2 0 3], 0.13 roughly along [1 0 0], and 0.08 at right angles to both. The spins point towards the point or away from it, in a radial pattern. Their component along any one axis makes up at most 78% of their squared length, with each direction of k weighted by its splitting squared. Rashba's pattern makes up 0% of the spins' squared length, with the same weights.", "Spins at the conduction edge: the band's two branches lie 20 meV apart. The edge lies 0.022 Å⁻¹ from the zone-boundary point k = (0, 0, 0.5), where time reversal makes them meet, and 5.3 meV lower than the band there. Near that point they part by 2αk, with a linear coefficient α of 0.48 eV Å roughly along [1 0 0], 0.38 along [0 1 0], and next to nothing at right angles to both. The spins turn the opposite way to k as k goes round the point, in Dresselhaus's pattern. Their component along any one axis makes up at most 62% of their squared length, with each direction of k weighted by its splitting squared. Rashba's pattern makes up 0% of the spins' squared length, with the same weights."]}, "run_times": {"this_property": ["r²SCAN single point, 2 runs (9 atoms): 22 s (30 k-points) and 61 s (126 k-points) on 4 vCPUs (Intel Xeon).", "r²SCAN single point with band energies (9 atoms, 30 k-points, bands at 100 k-points): 11 s on 16 vCPUs (AMD EPYC).", "r²SCAN single point with band energies (9 atoms, 30 k-points, bands at 36 k-points): 48 s on 4 vCPUs (Intel Xeon).", "r²SCAN+SOC single point with band energies (9 atoms, 30 k-points, with a search for the band edges over many further k-points): 1.9 min on 16 vCPUs (Intel Xeon).", "Together these used 42 vCPU-minutes."]}}